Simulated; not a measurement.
{"formula": "ScSeBr", "space_group": "Pmmn", "property": "spin–orbit splittings at the band edges", "method": {"name": "r²SCAN with spin–orbit coupling", "program": "dft", "known_error": "In our tests on 11 semiconductors with no atom heavier than tellurium, r²SCAN's split-off energies were typically 5% under the measured ones (in Carrier and Wei, arXiv:cond-mat/0403409), while its gaps are usually too narrow, and its spin splittings have had only one test against measurement (Sakano et al., arXiv:1205.3005)."}, "notes": ["The bands, and so the gap, were made self-consistent with spin–orbit coupling, with no atom moved.", "The crystal has an inversion, which with time reversal keeps every level twofold, so no band's spins are split.", "Coordinates of k are in the reciprocal axes of the conventional cell.", "The remaining notes are on the crystal's structure and ground state.", "The gap in r²SCAN+rVV10 is typically 20 to 30% too narrow, by our tests."], "caution": "Some of these results are doubtful; see the notes after them.", "structure": {"origin_choice": 2, "cell": {"a": 3.82, "b": 5.36, "c": 7.816}, "sites": [["Sc", "2a", 0.25, 0.25, 0.1339], ["Se", "2b", 0.25, 0.75, 0.1093], ["Br", "2b", 0.25, 0.75, 0.6301]], "relaxed_in": "r²SCAN+rVV10", "starting_structure": "a calculated one, made by putting other elements into a structure from the Materials Project or the Crystallography Open Database and relaxing it with the learned potential PET-OMat"}, "values": {"r²SCAN_gap_without_the_coupling_eV": 1.79, "r²SCAN_gap_with_the_coupling_eV": 1.71, "valence_top_at": "Γ", "conduction_bottom_at": "near k = (0.49, 0.01, 0)", "valence_spin_splitting_meV": 0, "valence_spin_splitting_coefficient_α_eV_Å": 0, "conduction_spin_splitting_meV": 0, "conduction_spin_splitting_coefficient_α_eV_Å": 0}, "ground_state": {"method": "r²SCAN+rVV10", "program": "dft", "energy_above_hull_meV_per_atom": 2, "magnetic_order": "none"}, "notes_on_the_results": {"notes": ["Without the coupling, the valence edge at Γ has three levels within 412 meV. With it, the second pair of levels there lies 246 meV lower than the first, and the third 655 meV lower. The closest fit to one threefold level has a split-off energy of 448 meV. That doesn't count as a value, since levels so far apart may be unrelated, and fit by chance.", "Without the coupling, the conduction edge isn't a threefold level that lies clear of the other bands, so it gets no split-off energy."]}, "run_times": {"this_property": ["r²SCAN single point, 2 runs (6 atoms): 4 s (60 k-points) and 8 s (240 k-points) on 4 vCPUs.", "r²SCAN single point with band energies, 2 runs (6 atoms, 60 k-points): 4 s (bands at 87 k-points) and 7 s (bands at 8 k-points) on 4 vCPUs (Intel Xeon 6975P-C).", "r²SCAN+SOC single point with band energies (6 atoms, 60 k-points, with a search for the band edges over many further k-points): 5 s on 16 vCPUs (Intel Xeon).", "Together these used 2.9 vCPU-minutes."]}}